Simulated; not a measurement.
{"formula": "Sc2HfPd5", "space_group": "Pbam", "property": "optical response and colour of a metal", "method": {"name": "r²SCAN", "program": "dft", "known_error": "In our tests on 21 metals, its reflectance near 633 nm missed the measured one by 4 percentage points in the median, but by 19 to 28 in copper, TiN and AuAl₂, and in an earlier test by 38 in VN."}, "notes": ["The spectrum is that of independent particles, without local fields or spin–orbit coupling. The free electrons' damping isn't calculated, but taken as 0.1 eV. The transitions between bands are smeared by 0.1 eV, and their lifetimes, which would smooth peaks and dips, are left out.", "A reflectance is a flat surface's at normal incidence, and the colour is that of its mirror reflection in daylight. They and ε are means over polarisations. The film is free-standing and has that mean ε, and the sunlight is AM1.5G. The sphere is far smaller than the wavelength, and a value for a range is a mean over photon energy.", "The lowest plasmon is taken as the first energy at which ε₁ rises through zero with an ε₂ under 2, or under 5 if that zero is sharp. The strongest peak of energy loss can lie far higher. Over 8 eV ε₁ often grazes zero, so the plasmon can be many eV wide, and another zero could have counted. Its energy hasn't been tested against measurement."], "values": {"unscreened_plasma_energy_of_free_electrons_eV": 3.72, "least_unscreened_plasma_energy_over_polarisations_eV": 3.33, "polarisation_of_plasmon_and_onset": "along b", "lowest_plasmon_eV": 10.32, "interband_onset_eV": null, "reflectance_percent": {"450 nm": 41, "550 nm": 51, "633 nm": 48, "650 nm": 49}, "permittivity_at_633_nm": {"ε1": -0.2, "ε2": 15}, "interband_ε2": {"0.5 eV": 87, "0.75 eV": 47, "1 eV": 34, "1.25 eV": 20, "1.5 eV": 17, "2 eV": 15, "3 eV": 10, "5 eV": 13}, "plasmonic_quality_−ε1/ε2_at_633_nm": 0.01, "colour_CIELAB": {"L*": 76, "a*": -3, "b*": 9, "C*": 10}, "sunlight_absorbed_by_an_opaque_piece_percent": 42, "daylight_through_a_10_nm_film_percent": 31, "width_of_hyperbolic_range_eV": 0.0, "absorption_of_a_small_sphere_in_water_um2_per_um3": {"400 to 700 nm": 20, "700 to 1350 nm": 6.6}, "mean_interband_ε2_from_800_to_2500_nm": 36}, "structure": {"cell": {"a": 5.6, "b": 10.814, "c": 4.488}, "sites": [["Sc", "4g", 0.153, 0.3546, 0], ["Hf", "2b", 0, 0, 0.5], ["Pd", "2d", 0, 0.5, 0.5], ["Pd", "4g", 0.1687, 0.1036, 0], ["Pd", "4h", 0.1259, 0.7518, 0.5]], "relaxed_in": "r²SCAN", "starting_structure": "a calculated one from the Alexandria database"}, "ground_state": {"method": "r²SCAN", "program": "dft", "energy_above_hull_meV_per_atom": 52, "magnetic_order": "none"}, "notes_on_the_results": {"notes": ["The free electrons' plasma energy is 3.72 eV (3.8 along a, 3.9 along b and 3.3 along c). The plasmon is given for light polarised along b, where the crystal conducts best. That polarisation's ε₁ first rises through zero at 1.91 eV, but with an ε₂ of 11 that is too damped to count as a plasmon. The lowest zero that is sharp, or has little loss, is the plasmon at 10.32 eV.", "Up to 8 eV, the mean ε₂ of the transitions between bands has a local peak of 14 at 4.8 eV. For light polarised along b, the ε₂ of the transitions between bands is already over 1 at 0.3 eV, the lowest energy that is looked at, so no onset is given. A clear window, in which it stays under 1 just above the plasmon, is looked for only where the plasmon lies under 5 eV.", "At 633 nm, by axis, ε is −0.46 + 20i along a, 1.1 + 12i along b and −1.2 + 12i along c. Depending on the polarisation, it reflects 54% along a, 44% along b and 48% along c, a contrast of 10 points.", "The absorption of a small sphere of it in water has no strong, clear peak between 0.5 and 5 eV, but rises to 41 μm² per μm³ by 5 eV. The sphere's plasmon needs ε₁ near −3.5 and a small ε₂.", "From 2.41 eV to 2.85 eV, ε₁ is negative for one polarisation and positive for another, and that is the widest of several such stretches. But to count as hyperbolic it has to be larger in size than ε₂ in both, and no such range is 0.05 eV wide. Within that stretch it comes nearest at 2.57 eV, where ε is −2.5 + 11i along a, 0.37 + 9.7i along b and 2.1 + 9.6i along c."]}, "run_times": {"this_property": ["r²SCAN single point with independent-particle optics (16 atoms, 210 k-points, 105-point k-mesh for the optics, 301 bands, k·p interpolation between the k-points): 5.5 min on 4 vCPUs (Intel Xeon)."]}}